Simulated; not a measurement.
{"title": "On fluorinated monoclinic HfO₂(-111), with 18.3 F per nm², one Hf atom takes 2 HCOO in exchange for the surface's halide", "sort": "ligand exchange", "process": "A model of a step in thermal atomic layer etching. Materials and reagents are varied systematically, so this pair needn't be a known or workable etch.", "surface": "fluorinated monoclinic HfO₂(-111), with 18.3 F per nm². The reacting atom is one of the top Hf atoms, chosen for its bonds to F. As prepared it has 5 F and 3 O as neighbours, of which 1 F is terminal. But the starting surface here is a rebuilt form that a search found, 1.19 eV below the prepared one in r²SCAN+rVV10, in which the Hf atom has already come out onto the surface, 6.3 Å from its site, and has 6 F as neighbours. An O and an F have also traded sites 8 Å from that atom, which gives 0.2 eV of that gain.", "notation": "Each energy is that of its equation's right side less the left, so it's negative where energy is released. What isn't in square brackets is a gas.", "series": [{"series": "On fluorides and fluorinated surfaces, a metal atom takes 2 HCOO in exchange for the surface's halide", "what_changes": "the surface", "here": "fluorinated monoclinic HfO₂(-111), with 18.3 F per nm²"}, {"series": "On surfaces of HfO₂ that end in a halide, a metal atom takes 2 HCOO in exchange for the surface's halide", "what_changes": "the face or the site", "here": "fluorinated monoclinic HfO₂(-111), with 18.3 F per nm²"}, {"series": "On fluorinated monoclinic HfO₂(-111), with 18.3 F per nm², one Hf atom takes 2 of an anionic ligand in exchange for the surface's halide", "what_changes": "the ligand", "here": "HCOO"}, {"series": "On fluorinated monoclinic HfO₂(-111), with 18.3 F per nm², one Hf atom takes one HCOO after another", "what_changes": "their number", "here": 2}], "method": {"slab": "The slab was cut from the bulk crystal, with 3 trilayers, of which the lowest is held. Some of the top layer's O were each exchanged for two F, at places that were sought with the learned potential PET-MAD and ranked in r²SCAN+rVV10. That layer is an oxyfluoride, with about a quarter of the F below the surface. Its back has the same ending, which is held too. For this record DFT relaxed all but the 48 held atoms of the slab's 132 (Hf₃₆O₄₈F₄₈), in a periodic cell of 11.87 by 12.09 Å at 114° (1.31 nm²) that is 30 Å high.", "dft": "Plane-wave PAW DFT in our DFT code, with a cutoff of 570 eV (around which the plane waves fade out), the Γ point alone, Gaussian smearing of 0.02 eV and a dipole correction. Each gas is one molecule in a box, at the same cutoff. Structures were converged on r²SCAN+rVV10's own forces, to 0.03 eV/Å unless a doubt says otherwise, by our optimiser, in which a learned potential only chooses the next point. Each energy is then a single point with a search for lower electronic states, magnetic ones included. The values in HSE06-D3(BJ), rev-vdW-DF2, RPBE and ωB97M-V are such single points on r²SCAN+rVV10's structures, and not those methods' own minima or saddles. RPBE has no dispersion term, so can put a state that dispersion binds, as it does a large adsorbed molecule, far too high.", "search": "Each changed surface was searched with the potential PET-MAD-S 1.6, learned from r²SCAN without spin, with D3(BJ) added, in 576 to 816 relaxations from random starts, short hot dynamics, ligands placed anew and hops of anions. Only forms in which every ligand is whole and bonded to the reacting atom, and no other metal atom has moved by over 1.6 Å, were counted. Those counts include a deeper search, from new starts and with more moves of anions, for the starting surface, the surface with 1 HCOO on its Hf atom and 1 F fewer, the surface with 2 HCOO on its Hf atom and 2 F fewer and the surface without its Hf atom and 4 F. The prepared surface stays the start unless DFT puts another form over 0.1 eV lower. For the surface with 1 HCOO on its Hf atom and 1 F fewer, DFT also relaxed a form that was found from another start, or on the matching slab of Zr. A further search began from a form of the state before that DFT had relaxed. More starts were then made from these states' forms and their relatives' (with other ligands, or more or fewer, on this slab or a like one), and most were first relaxed and ranked with a second learned potential. Such a start led DFT to the given form of [the starting surface], [the surface with 1 HCOO on its Hf atom and 1 F fewer], [the surface with 2 HCOO on its Hf atom and 2 F fewer] and [the surface without its Hf atom and 4 F]. This record's counts and times leave out that ranking, and the starts that weren't kept. Molecules' shapes and spins were searched with the learned potential OrbMol-v2. DFT relaxed the lowest one or few of each, and its own lowest is given. A lower form may exist."}, "known_errors": ["This sort missed our check against the temperatures at which chlorosilanes and TiCl₄ begin to etch fluoride powders, which tests only an order. Over 17 cases, the energy of an atom's whole removal from one flat face in r²SCAN+rVV10 put 28 of 38 like pairs (74%) in the measured order, where the mark was 75% and chance gives 50%. Those cases rest on seven slabs, and no other ligand or sort of surface was tested.", "A search with twice the effort and another seed led DFT to a form of one of the changed surfaces over 0.1 eV lower in 11 of 46 repeated cases (by up to 1.33 eV). Those repeats were made without any deeper search. On halides, slabs with 1.5 to 2.1 times the atoms changed 12 cases' energies by 0.076 eV on average (2.1% of their mean size), and by at most 0.22. VASP, on the same structures and where it found the same total moments, changed 26 cases' energies by 0.035 eV on average (1.3% of their mean size), and by at most 0.18. A finer k-mesh changed 24 cases' energies by 0.007 eV on average (0.2% of their mean size), and by at most 0.08.", "With two or more ligands on the atom, one search alone can miss a far lower form. ", "Molecules and crystals passed our check of the changes between like cases, against measured or tabulated enthalpies, which include the vibrations that these energies lack. r²SCAN+rVV10's mean errors, with their shares of the enthalpies' mean size, were 0.17 eV (5%) for 19 sublimations of halides, 0.10 eV (9%) for 13 gaseous dimers and adducts, 0.31 eV (33%) for 9 gas reactions that each exchange two to four F for Cl (half of it from InF₃ alone) and 0.33 eV (35%) for 4 reactions that form gaseous acetylacetonates. In the first two groups its values mostly lie above the enthalpies. On r²SCAN+rVV10's structures the four shares were 4, 8, 50 and 52% in HSE06-D3(BJ); 11, 10, 39 and 46% in rev-vdW-DF2; 43, 42, 41 and 53% in RPBE; 4, 5, 35 and 24% in ωB97M-V.", "Energies are electronic ones, extrapolated to no smearing, with no zero-point, thermal or entropy terms and no spin–orbit coupling. They hold for this slab and coverage, and the slab's size wasn't varied for this case.", "These are differences between minima. No barrier was calculated, nor any decomposition of the ligands, and each gas is the one written molecule, though some would condense or form larger ones."], "doubts": ["Some of these results are doubtful; see the notes after them."], "values": [{"quantity": "energy to take up the last ligand from its acid", "definition": "[the surface with 1 HCOO on its Hf atom and 1 F fewer] + HCOOH → [the surface with 2 HCOO on its Hf atom and 2 F fewer] + HF", "eV": {"r²SCAN+rVV10": -0.22, "HSE06-D3(BJ)": -0.31, "rev-vdW-DF2": -0.1, "RPBE": 0.33, "ωB97M-V": -0.21}, "agreement": "The 4 methods with dispersion agree on the sign, and span 0.21 eV, or 95% of r²SCAN+rVV10's value. RPBE, without dispersion, has the opposite sign to r²SCAN+rVV10."}, {"quantity": "energy for the atom to leave with its ligands", "definition": "[the surface with 2 HCOO on its Hf atom and 2 F fewer] → [the surface without its Hf atom and 4 F] + HfF₂(HCOO)₂", "eV": {"r²SCAN+rVV10": 3.85, "HSE06-D3(BJ)": 3.72, "rev-vdW-DF2": 2.99, "RPBE": 0.6, "ωB97M-V": 3.92}, "agreement": "The 4 methods with dispersion agree on the sign, and span 0.93 eV, or 24% of r²SCAN+rVV10's value. RPBE, without dispersion, has the same sign as r²SCAN+rVV10."}, {"quantity": "energy for the atom to leave as its plain halide", "definition": "[the starting surface] → [the surface without its Hf atom and 4 F] + HfF₄", "eV": {"r²SCAN+rVV10": 2.78, "HSE06-D3(BJ)": 2.59, "rev-vdW-DF2": 2.19, "RPBE": 1.03, "ωB97M-V": 2.87}, "agreement": "The 4 methods with dispersion agree on the sign, and span 0.68 eV, or 24% of r²SCAN+rVV10's value. RPBE, without dispersion, has the same sign as r²SCAN+rVV10."}, {"quantity": "energy of the whole removal from this site", "definition": "[the starting surface] + 2 HCOOH → [the surface without its Hf atom and 4 F] + HfF₂(HCOO)₂ + 2 HF", "eV": {"r²SCAN+rVV10": 3.07, "HSE06-D3(BJ)": 2.93, "rev-vdW-DF2": 2.64, "RPBE": 1.81, "ωB97M-V": 3.08}, "agreement": "The 4 methods with dispersion agree on the sign, and span 0.44 eV, or 14% of r²SCAN+rVV10's value. RPBE, without dispersion, has the same sign as r²SCAN+rVV10."}], "notes": ["With 1 HCOO, 1 of the surface's own O has changed site. That state's energy includes this, on which the methods can differ much.", "With 1 HCOO, the Hf atom has moved 6.6 Å from its place in the rebuilt surface.", "With 2 HCOO, 1 of the surface's own O has changed site. That state's energy includes this, on which the methods can differ much.", "With 2 HCOO, the Hf atom has moved 5.9 Å from its place in the rebuilt surface."], "states": {"about": "All of these are r²SCAN+rVV10's, unless a key names another method. An atom's number is its place in the cell, and a bonded neighbour is any atom within about 1.3 times the sum of the covalent radii. A slab's gap and edges are those of the whole thin slab at its k-points, surface states and underside included, so they aren't the material's own. Where a molecule has no bound empty level, its LUMO is a state of its box. The dipole is the whole cell's, and is positive where its positive end is on top. Numbers differ from state to state. Positions are those of the reacting atom, its ligands and their bonded neighbours, or of the atoms around a vacancy, with the vacuum along +z.", "each": [{"state": "the starting surface", "formula": "Hf₃₆O₄₈F₄₈", "other_starts_relaxed_by_dft_lie_higher_by_eV": [0.22, 0.35, 0.62, 0.67, 0.68, 0.76, 0.77, 0.9, 1.19], "bonded_neighbours_Å": {"Hf112": "F127 1.88, F131 1.89, F95 1.89, F125 2.19, F130 2.20, F128 2.22"}, "bonds_that_tie_it_to_the_surface_Å": {"Hf112": [2.19, 2.2, 2.22]}, "bader_charges_e": {"Hf112": 2.85}, "gap_eV": {"r²SCAN+rVV10": 5.09, "HSE06-D3(BJ)": 6.27}, "band_edges_from_the_vacuum_eV": {"r²SCAN+rVV10": {"highest_filled": -9.91, "lowest_empty": -4.83}, "HSE06-D3(BJ)": {"highest_filled": -10.78, "lowest_empty": -4.51}}, "dipole_e_Å": -0.24, "positions_Å": "F95 0.26 -3.77 18.75; Hf112 -0.50 -2.18 18.07; F125 -1.22 -0.74 16.59; F127 -1.98 -1.86 19.19; F128 0.85 -2.43 16.33; F130 -1.84 -3.41 16.84; F131 0.70 -0.86 18.68"}, {"state": "the surface with 1 HCOO on its Hf atom and 1 F fewer", "formula": "Hf₃₆CHO₅₀F₄₇", "other_starts_relaxed_by_dft_lie_higher_by_eV": [0.32, 0.7, 0.77, 0.78, 0.8, 1.02, 1.43, 1.45, 1.48, 1.5], "bonded_neighbours_Å": {"Hf112": "F100 1.88, F129 1.88, F131 2.04, F124 2.18, F127 2.18, O132 2.10"}, "bonds_that_tie_it_to_the_surface_Å": {"Hf112": [2.04, 2.18, 2.18]}, "ligands'_bonds_to_metal_atoms_Å": ["HCOO: O132–Hf112 2.10, O134–Hf98 2.57, O134–Hf107 2.21"], "rise_from_its_starting_place_Å": -0.08, "bader_charges_e": {"Hf112": 2.86, "O132": -1.25, "O134": -1.28, "sum over the ligands": -0.66}, "gap_eV": {"r²SCAN+rVV10": 5.05, "HSE06-D3(BJ)": 6.23}, "dipole_e_Å": 0.04}, {"state": "the surface with 2 HCOO on its Hf atom and 2 F fewer", "formula": "Hf₃₆C₂H₂O₅₂F₄₆", "other_starts_relaxed_by_dft_lie_higher_by_eV": [0.12, 0.25, 0.25, 0.4, 0.43, 1.67, 1.67, 1.81, 1.94], "bonded_neighbours_Å": {"Hf111": "F129 1.88, F124 1.89, F127 2.13, F118 2.18, O133 2.08, O135 2.09"}, "bonds_that_tie_it_to_the_surface_Å": {"Hf111": [2.13, 2.18]}, "ligands'_bonds_to_metal_atoms_Å": ["HCOO: O131–Hf102 2.10, O133–Hf111 2.08", "HCOO: O135–Hf111 2.09, O137–Hf104 2.13"], "rise_from_its_starting_place_Å": -0.25, "bader_charges_e": {"Hf111": 2.85, "O131": -1.27, "O133": -1.28, "O135": -1.26, "O137": -1.27, "sum over the ligands": -1.32}, "gap_eV": {"r²SCAN+rVV10": 5.14, "HSE06-D3(BJ)": 6.34}, "band_edges_from_the_vacuum_eV": {"r²SCAN+rVV10": {"highest_filled": -9.07, "lowest_empty": -3.93}, "HSE06-D3(BJ)": {"highest_filled": -9.94, "lowest_empty": -3.6}}, "dipole_e_Å": 0.4, "positions_Å": "Hf102 4.51 3.40 14.67; Hf104 -1.29 6.92 14.65; Hf111 1.06 3.51 17.82; F118 0.82 2.43 15.94; F124 1.57 4.60 19.28; F127 1.95 4.76 16.34; F129 -0.05 2.20 18.58; O131 4.71 3.20 16.75; C132 4.17 2.67 17.76; O133 2.92 2.60 17.93; H134 4.82 2.26 18.53; O135 -0.45 4.91 17.44; C136 -0.40 6.16 17.59; O137 -0.67 6.99 16.68; H138 -0.10 6.56 18.56"}, {"state": "HCOOH", "formula": "CH₂O₂", "bonded_neighbours_Å": {"H1": "O2 0.97"}, "bader_charges_e": {"H1": 0.59, "O4": -1.21}}, {"state": "HF", "formula": "HF", "bonded_neighbours_Å": {"H1": "F2 0.92"}, "bader_charges_e": {"H1": 0.72, "F2": -0.72}}, {"state": "the surface without its Hf atom and 4 F", "formula": "Hf₃₅O₄₈F₄₄", "other_starts_relaxed_by_dft_lie_higher_by_eV": [0.29, 0.32, 0.35, 0.35, 0.69, 0.93, 1.0, 1.0, 1.02, 1.18], "bonded_neighbours_Å": {"F124": "Hf105 1.89", "F126": "Hf111 1.89", "F121": "Hf103 1.89", "Hf105": "F124 1.89, F100 2.22, O93 2.11, O110 2.14, O88 2.18, O86 2.21, O80 2.23", "F123": "Hf106 1.90", "Hf112": "F127 1.87, F116 2.10, F99 2.22, F113 2.43, O85 2.05, O110 2.12, O88 2.14", "Hf106": "F123 1.90, F119 2.18, O89 2.10, O108 2.12, O85 2.14, O91 2.23, O79 2.27"}, "gap_eV": {"r²SCAN+rVV10": 5.04, "HSE06-D3(BJ)": 6.23}, "dipole_e_Å": -0.01, "positions_Å": "Hf105 -3.50 9.35 14.50; Hf106 2.61 13.06 14.53; Hf112 -0.61 10.79 15.18; F121 -6.46 10.78 16.63; F123 2.82 12.85 16.41; F124 -3.72 9.42 16.38; F126 -7.11 7.24 16.94"}, {"state": "HfF₂(HCOO)₂", "formula": "HfC₂H₂O₄F₂", "other_starts_relaxed_by_dft_lie_higher_by_eV": [0.1], "bonded_neighbours_Å": {"Hf1": "F2 1.89, F3 1.89, O6 2.14, O8 2.14, O10 2.26, O4 2.26, C9 2.54, C5 2.54"}, "bader_charges_e": {"Hf1": 2.78, "F2": -0.69, "F3": -0.69, "O4": -1.24, "O6": -1.24, "O8": -1.24, "O10": -1.24}, "homo_lumo_gap_eV": {"r²SCAN+rVV10": 5.94, "HSE06-D3(BJ)": 7.36}, "positions_Å": "Hf1 8.86 7.52 7.85; F2 9.52 6.79 9.46; F3 8.07 6.04 6.98; O4 7.69 9.00 6.60; C5 7.00 9.24 7.62; O6 7.26 8.62 8.72; H7 6.19 9.97 7.60; O8 10.55 7.68 6.54; C9 10.91 8.80 7.05; O10 10.24 9.31 7.98; H11 11.80 9.31 6.65"}, {"state": "HfF₄", "formula": "HfF₄", "bonded_neighbours_Å": {"Hf1": "F5 1.89, F2 1.89, F4 1.89, F3 1.89"}, "bader_charges_e": {"Hf1": 2.78, "F5": -0.69}}]}, "notes_on_the_results": {"doubts": ["In the surface with 1 HCOO on its Hf atom and 1 F fewer, 5 atoms that lay over 6 Å from the site have moved by over 0.9 Å, so its energy includes a wider rearrangement, and may depend on the cell.", "In the surface with 2 HCOO on its Hf atom and 2 F fewer, 5 atoms that lay over 6 Å from the site have moved by over 0.9 Å, so its energy includes a wider rearrangement, and may depend on the cell."]}, "run_times": ["r²SCAN+rVV10 relaxation in our DFT code, with the learned potential PET-MAD choosing the steps, 47 runs (127 to 138 atoms): 49 to 263 s each on 16 vCPUs (AMD EPYC, AMD EPYC 9755, Intel Xeon, Intel Xeon 6975P-C).", "r²SCAN+rVV10 single point in our DFT code, with a search for lower electronic states, 47 runs (127 to 138 atoms): 107 to 378 s each on 16 vCPUs (AMD EPYC, AMD EPYC 9755, Intel Xeon).", "search for low forms with the learned potential PET-MAD and D3(BJ), 12 runs (127 to 138 atoms): 1,034 to 7,821 s each on 16 vCPUs (AMD EPYC, Intel Xeon).", "search for low forms with the learned potential PET-MAD and D3(BJ), 2 runs (132 atoms): 2,645 to 3,143 s each on 32 vCPUs (AMD EPYC).", "rev-vdW-DF2 single point in our DFT code, with a search for lower electronic states, 5 runs (127 to 138 atoms): 71 to 196 s each on 16 vCPUs (AMD EPYC, AMD EPYC 9755).", "RPBE single point in our DFT code, with a search for lower electronic states, 5 runs (127 to 138 atoms): 51 to 153 s each on 16 vCPUs (AMD EPYC, AMD EPYC 9755).", "HSE06-D3(BJ) single point in our DFT code, with a search for lower electronic states, 5 runs (127 to 138 atoms): 23 to 28 s each on one H100.", "ωB97M-V single point in our DFT code, with a search for lower electronic states, 5 runs (127 to 138 atoms): 56 to 86 s each on one H100.", "search for a molecule's low forms with the learned potential OrbMol-v2, 4 runs (2 to 11 atoms): 11 to 26 s each on 8 vCPUs (AMD EPYC, Intel Xeon).", "r²SCAN+rVV10 relaxation of a molecule in our DFT code, with the learned potential OrbMol-v2 choosing the steps, 5 runs (2 to 11 atoms): 12 to 51 s each on 16 vCPUs (AMD EPYC, Intel Xeon).", "r²SCAN+rVV10 single point of a molecule in our DFT code, with a search for lower electronic states, 5 runs (2 to 11 atoms): 32 to 125 s each on 8 vCPUs (AMD EPYC).", "rev-vdW-DF2 single point of a molecule in our DFT code, with a search for lower electronic states, 4 runs (2 to 11 atoms): 18 to 75 s each on 8 vCPUs (AMD EPYC).", "RPBE single point of a molecule in our DFT code, with a search for lower electronic states, 4 runs (2 to 11 atoms): 9 to 46 s each on 8 vCPUs (AMD EPYC).", "HSE06-D3(BJ) single point of a molecule in our DFT code, with a search for lower electronic states, 2 runs (2 to 5 atoms): 19 to 28 s each on 8 vCPUs (AMD EPYC).", "ωB97M-V single point of a molecule in our DFT code, with a search for lower electronic states, 2 runs (2 to 5 atoms): 66 to 72 s each on 8 vCPUs (AMD EPYC).", "HSE06-D3(BJ) single point of a molecule in our DFT code, with a search for lower electronic states, 2 runs (5 to 11 atoms): 11 to 15 s each on one H200.", "ωB97M-V single point of a molecule in our DFT code, with a search for lower electronic states (11 atoms): 26 s on one H200.", "ωB97M-V single point of a molecule in our DFT code, with a search for lower electronic states (5 atoms): 17 s on one H100."]}